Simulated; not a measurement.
{"formula": "C6H12Cl2GeSe2", "space_group": "Cmc2_1", "property": "second-order optical susceptibility", "method": {"name": "r²SCAN perturbation theory to third order, for the electrons at low frequency with the ions held, on the structure from r²SCAN+rVV10", "program": "The DFT code, with our own scripts for the figures over directions", "known_error": "In our tests on 17 crystals with gaps over 1.5 eV in r²SCAN, a main entry was typically 15% from the one measured with infrared light and at worst 3 times it, in NaNO₂, and small entries were far rougher."}, "notes": ["The response has local fields but no excitons, and keeps r²SCAN's own gap, which is about 2.7 eV on its k-mesh, though a mesh can miss the band edges.", "d is half of χ⁽²⁾, in Voigt's notation with x, y and z along a, b and c. Symmetry, and Kleinman's at low frequency, gives the entries that aren't listed, and all change sign in the inverted crystal.", "A powder's d is Kurtz and Perry's root mean square over orientations, which ignores phase matching. The largest d is a size, without its sign.", "Miller's ratio is the powder's d over the cube of the mean linear susceptibility.", "The groups that contain hydrogen are held in one orientation here. In a real crystal such groups often turn or are disordered, which can average their share of the effect away.", "The remaining notes are on the crystal's structure and ground state.", "The gap in r²SCAN+rVV10 is typically 20 to 30% too narrow, by our tests."], "structure": {"cell": {"a": 8.985, "b": 11.466, "c": 10.561}, "sites": [["Ge", "4a", 0, 0.0764, -0.003], ["C", "4a", 0, 0.2236, 0.5844], ["C", "4a", 0, 0.4255, 0.2939], ["C", "8b", 0.1446, 0.3796, 0.3491], ["C", "8b", 0.1447, 0.2846, 0.6169], ["H", "4a", 0, 0.1423, 0.6398], ["H", "4a", 0, 0.1959, 0.4852], ["H", "4a", 0, 0.4017, 0.1932], ["H", "4a", 0, 0.4791, 0.7974], ["H", "8b", 0.1504, 0.2845, 0.3481], ["H", "8b", 0.1475, 0.3112, 0.716], ["H", "8b", 0.2394, 0.2274, 0.5983], ["H", "8b", 0.2389, 0.413, 0.2948], ["Se", "8b", 0.1866, 0.4297, 0.5239], ["Cl", "4a", 0, 0.0931, 0.2169], ["Cl", "4a", 0, 0.2727, 0.9522]], "relaxed_in": "r²SCAN+rVV10", "starting_structure": "a measured one from the Crystallography Open Database"}, "values": {"powder_d_pm_per_V": 0.95, "largest_d_with_pump_and_harmonic_polarised_alike_pm_per_V": 1.7, "light_polarised_for_that_d": "along c", "d_pm_per_V": {"d33": 1.7, "d31": -1.2, "d32": -0.38}, "refractive_indices_for_light_polarised": {"along a": 2.197, "along b": 1.733, "along c": 1.795}, "miller_ratio_pm_per_V": 0.049}, "ground_state": {"method": "r²SCAN+rVV10", "program": "dft", "energy_above_hull_meV_per_atom": 98, "magnetic_order": "none"}, "run_times": {"this_property": ["r²SCAN DFPT Raman tensors and χ⁽²⁾ with their ground state (46 atoms, 48 k-points, 144-point k-mesh for the density and further k-points of its own for the field's response): 19 min on 16 vCPUs (Intel Xeon)."]}}